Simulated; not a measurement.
{"formula": "K(UO2)2(C2O4)2(OH)·2H2O", "space_group": "P2_1/m", "property": "relaxed structure and formation energy", "method": {"name": "r²SCAN+U (U = 1 eV on uranium)", "program": "dft", "known_error": "On oxides and halides of Ce and uranium in our tests, it missed measured formation enthalpies by 0.04 eV per atom on average."}, "notes": ["The values with spin–orbit coupling rest on a further run, with no atom moved. All the others leave it out.", "The hull is built from a list of measured and predicted phases of these elements, in the same method. Most of those were relaxed by a learned potential and then loosely by DFT, which in a few left the potential's cell as it was.", "The energies of the metals with a U, and of O₂, F₂ and Cl₂, each have a shift that is fitted to measured formation enthalpies.", "A label such as H1 counts that element's sites, in the structure's order.", "Our list of phases has no other structure of this formula, so none was compared.", "Uranium has no stable isotope, so this crystal is radioactive.", "The formation energy isn't corrected for spin–orbit coupling.", "In our tests on UO₂, CeO₂ and CeF₃, the gap in r²SCAN+U was about 1 to 3 eV too narrow (against the measured gaps in Chen and Kaltsoyannis, J. Phys. Chem. C 126, 11426, 2022; Lukens et al., Chemical Science, 2023; and Itoh et al., Journal of Luminescence, 2009).", "With spin–orbit coupling a gap in r²SCAN+U is usually too narrow, so it needn't be nearer the real one than the gap without."], "caution": "Some of these results are doubtful; see the notes after them.", "values": {"formation_energy_eV_per_atom": -1.866, "energy_above_hull_meV_per_atom": 65, "band_gap_eV": 2.8, "gap_is_direct": true, "least_direct_gap_eV": 2.8, "density_g_per_cm3": 3.71, "volume_Å3_per_atom": 13.39, "magnetic_order": "none", "band_gap_with_spin_orbit_eV": 2.45, "least_direct_gap_with_spin_orbit_eV": 2.45, "dimensions_of_bonding": 3, "is_polar": false, "nearest_neighbours_Å": {"H–O": 0.97, "C–O": 1.25, "U–O": 1.77, "K–O": 2.8}, "neighbours": {"K": "9 O (8 at 2.80 to 3.05 and 1 at 3.58 Å) [2 more O at 3.79 Å]", "U": "7 O (2 at 1.77 to 1.78 and 5 at 2.30 to 2.48 Å, the nearest two 178° apart) [distorted UO₇ pentagonal bipyramid]", "H1": "1 O at 0.99 Å, facing 1 O at 1.76 Å (O–H···O 169°)", "H2 and H3": "1 O at 0.97 Å, facing 1 O at 2.09 to 2.24 Å (O–H···O 151 to 163°)", "C1 and C2": "2 O at 1.25 Å (126 to 127° apart) and 1 C at 1.52 to 1.53 Å", "O1": "2 H at 0.97 Å (105° apart) and 1 K at 3.05 Å", "O2": "1 H at 0.99 Å and 2 U at 2.30 Å (U–O–U 143°)", "O3": "2 H at 0.97 Å (102° apart) and 2 K at 2.88 and 3.58 Å (K–O–K 125°)", "O4": "1 U at 1.78 Å and 1 K at 2.88 Å", "O5 and O6": "1 C at 1.25 Å and 1 U at 2.44 to 2.48 Å", "O7 and O9": "1 C at 1.25 Å, 1 U at 2.42 to 2.47 Å and 1 K at 2.80 to 2.97 Å", "O8": "1 U at 1.77 Å"}, "shortest_distances_of_other_pairs_Å": {"K–C": 3.22}, "lowest_mixture_of_other_formulas": [{"formula": "CO2", "space_group": "Pa-3", "share_of_atoms": 0.333, "formation_energy_eV_per_atom": -1.463, "structure_is_from": "the Materials Project"}, {"formula": "H2O", "space_group": "Cmc2_1", "share_of_atoms": 0.222, "formation_energy_eV_per_atom": -1.094, "structure_is_from": "the Materials Project"}, {"formula": "UO2", "space_group": "Cmce", "share_of_atoms": 0.222, "formation_energy_eV_per_atom": -3.696, "structure_is_from": "our own calculations"}, {"formula": "KHCO3", "space_group": "P-1", "share_of_atoms": 0.222, "formation_energy_eV_per_atom": -1.703, "structure_is_from": "the Materials Project"}], "energy_above_that_mixture_meV_per_atom": 65}, "structure": {"cell": {"a": 5.739, "b": 13.69, "c": 9.312, "beta": 98.7}, "sites": [["K", "2e", 0.1894, 0.25, 0.0772], ["U", "4f", 0.2939, 0.591, 0.2681], ["H", "2e", 0.4884, 0.25, 0.5825], ["H", "4f", 0.2211, 0.1938, 0.3944], ["H", "4f", 0.2192, 0.6952, 0.7005], ["C", "4f", 0.011, 0.5484, 0.541], ["C", "4f", 0.4546, 0.0506, 0.0168], ["O", "2e", 0.3247, 0.25, 0.4071], ["O", "2e", 0.6063, 0.25, 0.672], ["O", "2e", 0.7971, 0.25, 0.2364], ["O", "4f", 0.0299, 0.628, 0.1565], ["O", "4f", 0.0845, 0.0537, 0.3466], ["O", "4f", 0.1217, 0.6156, 0.4897], ["O", "4f", 0.3388, 0.0561, 0.1202], ["O", "4f", 0.4364, 0.056, 0.626], ["O", "4f", 0.4965, 0.6197, 0.0618]], "relaxed_in": "r²SCAN+U (U = 1 eV on uranium)", "before_relaxation": {"source": "a calculated one from the Materials Project", "space_group": "P2_1/m", "cell": {"a": 5.816, "b": 13.984, "c": 9.354, "beta": 98}, "sites": [["K", "2e", 0.1928, 0.25, 0.0945], ["U", "4f", 0.2869, 0.5932, 0.2645], ["H", "2e", 0.4894, 0.25, 0.591], ["H", "4f", 0.2014, 0.1947, 0.4303], ["H", "4f", 0.2496, 0.6956, 0.6999], ["C", "4f", 0.0123, 0.5466, 0.5426], ["C", "4f", 0.4555, 0.0495, 0.0176], ["O", "2e", 0.3043, 0.25, 0.4306], ["O", "2e", 0.6152, 0.25, 0.6768], ["O", "2e", 0.7506, 0.25, 0.2346], ["O", "4f", 0.0246, 0.6304, 0.1514], ["O", "4f", 0.0755, 0.0495, 0.3412], ["O", "4f", 0.1165, 0.615, 0.4892], ["O", "4f", 0.3365, 0.0542, 0.1207], ["O", "4f", 0.4438, 0.0587, 0.6281], ["O", "4f", 0.4911, 0.6184, 0.0594]]}}, "notes_on_the_results": {"notes": ["DFT reaches this structure both by itself and after a learned potential has taken the relaxation's first steps. No distortion of lower symmetry was looked for, except any that an order of spins or orbitals brings, so the crystal may be unstable against one.", "Through its 7 O, U shares a corner with 1 U. That count leaves out K and C.", "The formation energy is relative to bcc K, uranium's fitted energy, H₂ molecules, graphite and O₂'s fitted energy.", "The relaxed crystal is itself among the listed phases, one from the Materials Project, and the Materials Project or the COD lists a sample in its space group.", "No moments survive from a start with parallel spins.", "Occupations of the f shells' natural orbitals, out of 1 for each spin, with U = 1 eV on uranium: U, 0.60, 0.27, 0.26, 0.10, 0.05, 0.02, 0.01 in both spins.", "The band gap is direct, at Γ. The conduction bands are as low at the zone-boundary point k = (0.5, 0, 0), to within 0.01 eV. Here k is in the reciprocal axes of the conventional cell.", "Its band edges weren't searched for again with spin–orbit coupling, so its gap with that may be too wide."]}, "run_times": {"relaxation_and_ground_state": ["The learned potential PET-OMat, first guess at the structure, which DFT may not use (54 atoms): 19 s on 4 vCPUs (AMD EPYC).", "r²SCAN+U single point, 4 runs (54 atoms): from 21 s (12 k-points) to 74 s (60 k-points) on 16 vCPUs (AMD EPYC), summing to 3.3 min.", "r²SCAN+U relaxation, 4 runs (54 atoms): from 46 s (20 k-points, 2 steps) to 3.5 min (12 k-points, 21 steps) on 16 vCPUs (AMD EPYC), summing to 8.9 min.", "r²SCAN+U single point with band energies, 2 runs (54 atoms, 60 k-points): 38 s (bands at 28 k-points) and 71 s (bands at 73 k-points) on 16 vCPUs (AMD EPYC).", "r²SCAN+U+SOC single point with band energies (54 atoms, 12 k-points, bands at 13 k-points): 12 min on 16 vCPUs (AMD EPYC).", "Together these used 6.9 vCPU-hours."]}}